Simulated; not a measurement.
{"formula": "RbKMnF6", "space_group": "F-43m", "property": "effective masses", "method": {"name": "r²SCAN+U without spin–orbit coupling or phonons, as the bare bands' conductivity masses, averaged over each edge's carriers at 300 K", "program": "The DFT code and BoltzTraP2 26.3.1"}, "notes": ["The distance to the next band is the least at one k-point, among the states within 0.1 eV of the edge.", "A density-of-states mass is that of one band with both spins which would hold as many carriers.", "The moments are held in their order, which a real crystal may have lost at 300 K. Another order, even of nearly the same energy, can halve or double a heavy mass.", "These masses can depend strongly on the U, and with the same U two codes differed by a quarter in one of our tests. Real carriers in such a crystal may hop as small polarons, which are left out.", "The remaining notes are on the crystal's structure and ground state.", "In our tests on five chlorides and bromides, the gap in r²SCAN with a U was up to 1.5 eV too narrow. We have tested no fluoride, whose gap may be several eV too narrow.", "r²SCAN+U can choose the wrong magnetic order, or give one to a crystal that really has none."], "caution": "Some of these results are doubtful; see the notes after them.", "values": {"electron_mass_mₑ": 4.1, "electron_density_of_states_mass_mₑ": 4.5, "effective_density_of_conduction_states_at_300_K_per_cm3": 2.4e+20, "conduction_bottom_at": "X", "distance_to_the_next_conduction_band_of_its_spin_eV": 0.15, "distance_to_the_conduction_bottom_of_the_other_spin_eV": 0.7, "hole_mass_mₑ": 22, "hole_density_of_states_mass_mₑ": 25, "effective_density_of_valence_states_at_300_K_per_cm3": 3.2e+21, "valence_top_at": "X", "distance_to_the_next_valence_band_of_its_spin_eV": 0.0, "distance_to_the_valence_top_of_the_other_spin_eV": 0.26}, "structure": {"cell": {"a": 8.319}, "sites": [["Rb", "4a", 0, 0, 0], ["K", "4b", 0.5, 0.5, 0.5], ["Mn", "4c", 0.25, 0.25, 0.25], ["F", "24g", 0.0322, 0.25, 0.25]], "relaxed_in": "r²SCAN+U (U = 1.7 eV on Mn)", "starting_structure": "a calculated one from the Materials Project"}, "ground_state": {"method": "r²SCAN+U", "program": "dft", "energy_above_hull_meV_per_atom": 7, "magnetic_order": "ferromagnetic", "kind_of_order_is_decided_in_this_method": false}, "notes_on_the_results": {"notes": ["Two bands of one spin meet at the valence top, to within 5 meV.", "The remaining notes are on the crystal's structure and ground state.", "The magnetic order is undecided, since the lowest states are too close to rank with confidence.", "The gap depends on the order: in r²SCAN+U and on the same k-points, another state, with opposed spins and no net moment, has a gap that is 0.07 eV wider."], "on_the_method": {"known_error": "We have no test on magnets or on bands as narrow as its electrons' and holes', whose masses depend strongly on the functional and the U, and whose real carriers often hop as small polarons."}}, "run_times": {"this_property": ["r²SCAN+U single point with band energies, 3 runs (9 atoms, 432 k-points, spin-polarised): from 21 s (bands at 1 k-point) to 42 s (bands at 20 k-points) on 4 vCPUs (Intel Xeon), summing to 91 s.", "r²SCAN+U single point with band energies, 3 runs (9 atoms, 432 k-points, spin-polarised): from 13 s (bands at 91 k-points) to 54 s (bands at 320 k-points) on 16 vCPUs, summing to 84 s.", "BoltzTraP2, band interpolation and Boltzmann transport (9 atoms, 11 bands, 111 irreducible k-points): 14 s on 4 vCPUs (Intel Xeon).", "Together these used 29 vCPU-minutes."]}}